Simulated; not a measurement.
{"formula": "FeAl2F9", "space_group": "P-3m1", "property": "surface energy and band edges", "of": {"face": "(0 0 0 1)", "termination": "half a plane of F, with Al at 1.01 Å beneath it as cut"}, "method": {"name": "r²SCAN+U (U = 2.5 eV on Fe) on a slab, with HSE06 for the band edges that are marked so", "program": "dft", "known_error": "Magnets with a gap are untested, and on ten faces of other crystals ionisation energies were on average 0.8 eV too low in r²SCAN and 0.4 eV off in HSE06, and up to 1.7 and 1.1 too low. No slab in those tests had a U."}, "notes": ["The slab was started in the crystal's magnetic order, and no other was tried at the face.", "The band edges are the crystal's own, and leave out the face's states in the gap.", "The moments are sizes, for each element's outermost atoms, however deep those lie. Each is within a sphere whose radius is about 0.4 of its atom's shortest bond, so a change in that bond at the face changes the value by that alone.", "The cut leaves half of one plane on each side, and a face that ends in a whole plane can have very different values.", "The cut breaks 12.8 Al–F (1.81 Å) bonds per nm², for the two new faces together.", "With a U, the d or f electrons at a face may have several states, and no other was sought.", "The slab is bare and stoichiometric. A learned potential (PET-OMat) chose its cut and starting positions, from which r²SCAN+U relaxed it, with its middle held. A reconstruction may have been missed.", "The remaining notes are on the crystal's structure and ground state.", "In our tests on five chlorides and bromides, the gap in r²SCAN with a U was up to 1.5 eV too narrow. We have tested no fluoride, whose gap may be several eV too narrow.", "r²SCAN+U can choose the wrong magnetic order, or give one to a crystal that really has none."], "caution": "Some of these results are doubtful; see the notes after them.", "structure": {"cell": {"a": 5.204, "c": 6.405}, "sites": [["Fe", "1a", 0, 0, 0], ["Al", "2d", "1/3", "2/3", 0.3423], ["F", "3f", 0.5, 0, 0.5], ["F", "6i", 0.1721, 0.8279, 0.1773]], "relaxed_in": "r²SCAN+U (U = 2.5 eV on Fe)", "starting_structure": "a calculated one, made by putting other elements into a structure from the Materials Project or the Crystallography Open Database and relaxing it with the learned potential PET-OMat", "slab": {"atoms": 72, "thickness_A": 19.2, "surface_cell": {"a": 5.2, "b": 9.01, "gamma": 90.0}}}, "values": {"surface_energy_J_per_m2": 1.08, "ionisation_energy_eV": 11.94, "electron_affinity_eV": 7.69, "ionisation_energy_hse06_eV": 13.03, "electron_affinity_hse06_eV": 7.36, "gap_at_face_eV": 2.84, "filled_surface_states_above_valence_top_eV": 1.19, "empty_surface_states_below_conduction_bottom_eV": 0.22, "tensile_surface_stress_averaged_over_directions_N_per_m": -1.0, "outer_atoms_move_out_from_slab_middle_A": {"F": {"least": -0.86, "greatest": 0.42}}, "moment_within_spheres_of_topmost_atoms_μB": {"Fe": 4.02}, "their_moment_within_spheres_in_the_crystal_μB": {"Fe": 4.13}}, "ground_state": {"method": "r²SCAN+U", "program": "dft", "energy_above_hull_meV_per_atom": 25, "magnetic_order": "antiferromagnetic"}, "notes_on_the_results": {"notes": ["Relaxing moves F atoms by up to 1.5 Å, so the values are of a face that has rearranged, and may no longer end as it was cut.", "The surface stress isn't converged with thickness: a thinner slab gives 0.2 N/m."]}, "run_times": {"this_property": ["The learned potential PET-OMat, first guess at the structure, which DFT may not use (24 atoms): 13 s on 4 vCPUs (AMD EPYC).", "The learned potential PET-OMat, screening and relaxations of candidate slabs, 4 runs: from 5.3 min (at most 96 atoms, 1 face) to 15 min (at most 96 atoms, 9 faces) on 16 vCPUs, summing to 36 min.", "r²SCAN+U relaxation in a fixed cell, 7 runs (spin-polarised, cell with vacuum): from 33 s (48 atoms, 8 k-points, 6 steps) to 4.0 min (96 atoms, 8 k-points, 8 steps) on 16 vCPUs, summing to 13 min.", "r²SCAN+U single point, 14 runs (spin-polarised): from 6 s (24 atoms, 48 k-points) to 2.3 min (120 atoms, 9 k-points, cell with vacuum) on 16 vCPUs, summing to 13 min.", "r²SCAN+U single point with band energies, 4 runs (spin-polarised): from 7 s (24 atoms, 36 k-points, bands at 1 k-point) to 13 min (144 atoms, 6 k-points, bands at 17 k-points, cell with vacuum) on 16 vCPUs, summing to 19 min.", "r²SCAN+U single point with band energies (24 atoms, 24 k-points, bands at 1 k-point, spin-polarised): 12 s on 4 vCPUs (Intel Xeon).", "HSE06 single point with band energies (24 atoms, 24 k-points, bands at 2 k-points, spin-polarised): 30 s on 16 vCPUs (AMD EPYC).", "HSE06 single point, 3 runs (spin-polarised, cell with vacuum): from 3.2 min (48 atoms, 6 k-points) to 4.5 min (72 atoms, 4 k-points) on 16 vCPUs, summing to 12 min.", "Together these used 25 vCPU-hours.", "These runs were for 4 cuts of its faces together."]}}